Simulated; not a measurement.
{"formula": "C10H8Cl2MnN2", "space_group": "Pban", "property": "phonon spectrum", "method": {"name": "harmonic phonons by finite displacements in r²SCAN+rVV10", "program": "The DFT code for the forces and phonopy 4.13 for the dynamical matrices, with our own scripts for the force constants, their interpolation and the sums", "known_error": "In our tests of r²SCAN on magnetic insulators, mostly with a U, the highest optical frequency at Γ, without any longitudinal shift, was typically 1% from the measured one and at worst 35% (17 crystals), and the entropy, which lacks the spins' part, up to 22% too low (4). Those tests had phonopy's usual interpolation, and not this one, which hasn't been tested against measurement. It's least sure for the softest sound waves, which it can make too stiff or too soft, and so for the displacements, above all in layers, chains or molecules."}, "notes": ["The force constants are from frozen waves at 8 distinct wavevectors, on a superlattice that is at least 7 Å across. One further wave was calculated apart, and the interpolation doesn't use it.", "The LO–TO splitting is from Born charges and ε∞ found by perturbation theory with PBEsol+U, on the crystal as relaxed in PBEsol+U, with a U of 3.9 eV on Mn, so the longitudinal modes and the highest frequency are less sure than the rest.", "The sums over the modes are given whether or not the crystal survives to each temperature, and leave out anharmonicity, thermal expansion and the spins' part.", "An instability between the calculated wavevectors could be missed, as could a weak one to a uniform strain.", "The Debye temperature is that of a Debye spectrum with the same mean frequency, and can lie far from the usual one, which rests on the sound waves.", "Wavevectors q are in the reciprocal axes of the conventional cell.", "The remaining notes are on the crystal's structure and ground state.", "Without a U, the gap in r²SCAN+rVV10 of a compound with moments on an open d shell can be several times too narrow.", "r²SCAN+rVV10 can choose the wrong magnetic order, or give one to a crystal that really has none."], "caution": "Some of these results are doubtful; see the notes after them.", "structure": {"origin_choice": 2, "cell": {"a": 11.564, "b": 11.894, "c": 3.632}, "sites": [["N", "4g", 0.0557, 0.25, 0], ["H", "8m", 0.0468, 0.0844, 0.1616], ["H", "8m", 0.1671, 0.576, 0.1669], ["Mn", "2a", 0.25, 0.25, 0], ["C", "4g", 0.6864, 0.25, 0], ["C", "8m", 0.0043, 0.6573, 0.0869], ["C", "8m", 0.1238, 0.6533, 0.0887], ["Cl", "4j", 0.25, 0.1013, 0.5]], "relaxed_in": "r²SCAN+rVV10", "starting_structure": "a measured one from the Crystallography Open Database"}, "values": {"has_imaginary_modes": null, "highest_frequency_cm-1": 3175, "optical_frequencies_at_gamma_cm-1": [34, 39, 50, 53, 70, 77, 79, 81, 82, 90, 96, 114, 118, 118, 120, 134, 134, 141, 147, 148, 155, 160, 163, 181, 183, 202, 208, 209, 214, 216, 218, 236, 241, 284, 285, 357, 359, 388, 388, 393, 395, 395, 398, 505, 509, 576, 584, 640, 640, 671, 672, 684, 690, 753, 753, 770, 771, 789, 789, 823, 834, 875, 884, 887, 891, 897, 902, 992, 994, 997, 1002, 1005, 1007, 1007, 1010, 1025, 1025, 1031, 1038, 1063, 1066, 1098, 1098, 1102, 1102, 1129, 1132, 1136, 1138, 1241, 1255, 1256, 1262, 1294, 1295, 1310, 1310, 1320, 1320, 1357, 1360, 1365, 1371, 1442, 1447, 1452, 1458, 1518, 1521, 1542, 1544, 1562, 1563, 1593, 1594, 1638, 1642, 1642, 1642, 3157, 3158, 3158, 3159, 3162, 3163, 3163, 3164, 3170, 3171, 3172, 3172, 3173, 3174, 3175, 3175], "frequencies_at_zone_boundary_cm-1": {"q = (0, 1/2, 0)": [9, 9, 31, 31, 56, 56, 61, 61, 69, 69, 78, 78, 104, 104, 108, 108, 118, 118, 133, 133, 147, 147, 151, 151, 162, 162, 182, 182, 207, 207, 212, 212, 217, 217, 248, 248, 285, 285, 358, 358, 388, 388, 394, 394, 396, 396, 507, 507, 581, 581, 640, 640, 672, 672, 687, 687, 753, 753, 771, 771, 789, 789, 828, 828, 878, 878, 892, 892, 898, 898, 993, 993, 999, 999, 1006, 1006, 1008, 1008, 1025, 1025, 1034, 1034, 1064, 1064, 1098, 1098, 1101, 1101, 1131, 1131, 1137, 1137, 1247, 1247, 1258, 1258, 1295, 1295, 1310, 1310, 1320, 1320, 1359, 1359, 1368, 1368, 1446, 1446, 1455, 1455, 1519, 1519, 1543, 1543, 1563, 1563, 1594, 1594, 1640, 1640, 1642, 1642, 3157, 3157, 3159, 3159, 3163, 3163, 3164, 3164, 3171, 3171, 3173, 3173, 3173, 3173, 3175, 3175], "q = (1/2, 0, 0)": [20, 20, 37, 37, 57, 57, 65, 65, 80, 80, 96, 96, 98, 98, 125, 125, 130, 130, 139, 139, 141, 141, 150, 150, 157, 157, 174, 174, 191, 191, 211, 211, 216, 216, 231, 231, 283, 283, 369, 369, 388, 388, 394, 394, 398, 398, 508, 508, 580, 580, 641, 641, 672, 672, 686, 686, 753, 753, 770, 770, 790, 790, 828, 828, 879, 879, 888, 888, 899, 899, 993, 993, 1000, 1000, 1006, 1006, 1008, 1008, 1025, 1025, 1035, 1035, 1065, 1065, 1099, 1099, 1102, 1102, 1132, 1132, 1135, 1135, 1249, 1249, 1259, 1259, 1294, 1294, 1310, 1310, 1320, 1320, 1358, 1358, 1369, 1369, 1443, 1443, 1456, 1456, 1520, 1520, 1543, 1543, 1562, 1562, 1595, 1595, 1642, 1642, 1643, 1643, 3158, 3158, 3159, 3159, 3163, 3163, 3163, 3163, 3171, 3171, 3172, 3172, 3174, 3174, 3175, 3175], "q = (1/2, 1/2, 0)": [22, 22, 53, 53, 58, 58, 60, 60, 80, 80, 93, 93, 97, 97, 125, 125, 129, 129, 139, 139, 141, 141, 149, 149, 158, 158, 174, 174, 186, 186, 211, 211, 215, 215, 240, 240, 283, 283, 369, 369, 388, 388, 394, 394, 398, 398, 508, 508, 580, 580, 640, 640, 673, 673, 686, 686, 754, 754, 770, 770, 790, 790, 828, 828, 877, 877, 894, 894, 896, 896, 993, 993, 999, 999, 1007, 1007, 1007, 1007, 1025, 1025, 1034, 1034, 1064, 1064, 1098, 1098, 1101, 1101, 1132, 1132, 1136, 1136, 1251, 1251, 1254, 1254, 1294, 1294, 1310, 1310, 1320, 1320, 1358, 1358, 1369, 1369, 1444, 1444, 1456, 1456, 1520, 1520, 1543, 1543, 1562, 1562, 1595, 1595, 1641, 1641, 1642, 1642, 3158, 3158, 3158, 3158, 3162, 3162, 3164, 3164, 3171, 3171, 3173, 3173, 3174, 3174, 3175, 3175], "q = (0, 0, 1/2)": [66, 69, 70, 73, 83, 91, 100, 100, 101, 105, 108, 111, 115, 117, 122, 131, 131, 136, 140, 153, 155, 158, 158, 159, 184, 190, 208, 209, 209, 209, 211, 214, 215, 220, 228, 229, 300, 300, 357, 358, 397, 398, 398, 400, 402, 402, 514, 516, 586, 592, 640, 640, 671, 671, 682, 684, 757, 758, 772, 772, 785, 785, 837, 843, 879, 887, 895, 903, 905, 906, 997, 998, 1000, 1002, 1008, 1009, 1011, 1012, 1024, 1024, 1031, 1033, 1061, 1062, 1097, 1098, 1100, 1100, 1129, 1132, 1134, 1134, 1244, 1248, 1250, 1254, 1290, 1291, 1304, 1304, 1317, 1318, 1355, 1357, 1366, 1371, 1442, 1443, 1454, 1455, 1517, 1519, 1540, 1542, 1560, 1561, 1592, 1594, 1636, 1637, 1639, 1640, 3158, 3159, 3159, 3160, 3160, 3161, 3162, 3163, 3170, 3171, 3171, 3172, 3172, 3174, 3174, 3175], "q = (0, 1/2, 1/2)": [67, 67, 70, 70, 86, 86, 103, 103, 105, 105, 109, 109, 110, 110, 129, 129, 139, 139, 139, 139, 157, 157, 160, 160, 187, 187, 208, 208, 209, 209, 212, 212, 218, 218, 228, 228, 300, 300, 357, 357, 397, 397, 400, 400, 401, 401, 515, 515, 589, 589, 640, 640, 671, 671, 683, 683, 758, 758, 772, 772, 785, 785, 840, 840, 882, 882, 901, 901, 904, 904, 999, 999, 999, 999, 1008, 1008, 1012, 1012, 1024, 1024, 1032, 1032, 1061, 1061, 1097, 1097, 1100, 1100, 1131, 1131, 1134, 1134, 1246, 1246, 1252, 1252, 1290, 1290, 1304, 1304, 1317, 1317, 1356, 1356, 1368, 1368, 1442, 1442, 1455, 1455, 1518, 1518, 1541, 1541, 1560, 1560, 1593, 1593, 1637, 1637, 1639, 1639, 3158, 3158, 3160, 3160, 3161, 3161, 3162, 3162, 3170, 3170, 3171, 3171, 3173, 3173, 3174, 3174], "q = (1/2, 1/2, 1/2)": [75, 75, 77, 77, 93, 93, 93, 93, 100, 100, 110, 110, 124, 124, 137, 137, 142, 142, 150, 150, 157, 157, 161, 161, 168, 168, 186, 186, 208, 208, 211, 211, 222, 222, 230, 230, 301, 301, 364, 364, 397, 397, 400, 400, 402, 402, 514, 514, 590, 590, 638, 638, 671, 671, 683, 683, 757, 757, 772, 772, 786, 786, 840, 840, 883, 883, 901, 901, 904, 904, 998, 998, 1000, 1000, 1010, 1010, 1011, 1011, 1023, 1023, 1033, 1033, 1061, 1061, 1097, 1097, 1100, 1100, 1130, 1130, 1135, 1135, 1245, 1245, 1252, 1252, 1290, 1290, 1304, 1304, 1317, 1317, 1356, 1356, 1368, 1368, 1443, 1443, 1454, 1454, 1518, 1518, 1541, 1541, 1561, 1561, 1592, 1592, 1637, 1637, 1639, 1639, 3158, 3158, 3159, 3159, 3161, 3161, 3162, 3162, 3170, 3170, 3171, 3171, 3173, 3173, 3174, 3174], "q = (1/2, 0, 1/2)": [76, 76, 79, 79, 92, 92, 92, 92, 104, 104, 105, 105, 127, 127, 138, 138, 141, 141, 150, 150, 158, 158, 158, 158, 168, 168, 186, 186, 208, 208, 211, 211, 222, 222, 230, 230, 301, 301, 365, 365, 397, 397, 400, 400, 402, 402, 514, 514, 590, 590, 638, 638, 671, 671, 683, 683, 757, 757, 772, 772, 786, 786, 840, 840, 884, 884, 899, 899, 906, 906, 998, 998, 1001, 1001, 1010, 1010, 1011, 1011, 1023, 1023, 1033, 1033, 1061, 1061, 1097, 1097, 1100, 1100, 1130, 1130, 1135, 1135, 1245, 1245, 1253, 1253, 1290, 1290, 1304, 1304, 1317, 1317, 1356, 1356, 1368, 1368, 1443, 1443, 1454, 1454, 1518, 1518, 1541, 1541, 1561, 1561, 1592, 1592, 1637, 1637, 1639, 1639, 3158, 3158, 3159, 3159, 3161, 3161, 3162, 3162, 3170, 3170, 3172, 3172, 3173, 3173, 3174, 3174]}, "dispersion_cm-1": {"(ζ, 0, 0)": {"ζ = 0": [0, 0, 0, 34, 39, 50, 53, 70, 77, 79, 81, 82, 90, 96, 114, 118, 118, "…", 3173, 3173, 3174, 3175, 3175], "ζ = 1/4*": [10, 11, 36, 50, 55, 63, 65, 65, 71, 78, 80, 84, 95, 95, 99, 112, "…", 3172, 3173, 3174, 3175, 3175], "ζ = 1/2": [20, 20, 37, 37, 57, 57, 65, 65, 80, 80, 96, 96, 98, 98, 125, 125, 130, 130, 139, 139, 141, 141, 150, 150, 157, 157, 174, 174, 191, 191, "…", 3163, 3163, 3171, 3171, 3172, 3172, 3174, 3174, 3175, 3175]}, "(0, ζ, 0)": {"ζ = 0": [0, 0, 0, 34, 39, 50, 53, 70, 78, 79, 81, 82, 90, 96, 114, 118, 118, "…", 3173, 3174, 3174, 3175, 3175], "ζ = 1/4*": [6, 7, 30, 32, 35, 54, 59, 68, 75, 77, 78, 78, 96, 98, 111, "…", 3173, 3173, 3174, 3175, 3175], "ζ = 1/2": [9, 9, 31, 31, 56, 56, 61, 61, 69, 69, 78, 78, 104, 104, 108, 108, 118, 118, 133, 133, 147, 147, 151, 151, 162, 162, 182, 182, 207, 207, "…", 3164, 3164, 3171, 3171, 3173, 3173, 3173, 3173, 3175, 3175]}, "(0, 0, ζ)": {"ζ = 0": [0, 0, 0, 34, 39, 50, 53, 70, 77, 79, 81, 82, 90, 96, 114, 118, 118, "…", 3173, 3173, 3174, 3175, 3175], "ζ = 1/4*": [39, 40, 54, 67, 81, 81, 83, 89, 92, 93, 95, 104, 109, 109, 113, 115, "…", 3172, 3173, 3174, 3174, 3175], "ζ = 1/2": [66, 69, 70, 73, 83, 91, 99, 100, 101, 105, 109, 111, 115, 117, 122, "…", 3172, 3173, 3173, 3174, 3175]}}, "density_of_states": {"bin_width_cm-1": 200, "percent_of_modes": [20, 12, 4, 9, 8, 13, 10, 9, 3, 0, 0, 0, 0, 0, 0, 12]}, "mean_frequency_cm-1": 1040, "mean_frequency_by_element_cm-1": {"N": 714, "H": 1673, "Mn": 159, "C": 862, "Cl": 157}, "debye_temperature_of_the_mean_frequency_K": 1994, "widest_gap_cm-1": 1514, "branch_groups": [{"branches": 36, "range_cm-1": [0, 254], "kinetic_energy_percent": {"C": 36, "Cl": 33, "Mn": 16}}, {"branches": 2, "range_cm-1": [283, 301], "kinetic_energy_percent": {"C": 62, "N": 27}}, {"branches": 2, "range_cm-1": [357, 369], "kinetic_energy_percent": {"C": 63, "N": 27}}, {"branches": 6, "range_cm-1": [388, 402], "kinetic_energy_percent": {"C": 69, "H": 25}}, {"branches": 2, "range_cm-1": [505, 516], "kinetic_energy_percent": {"C": 66, "H": 18, "N": 16}}, {"branches": 2, "range_cm-1": [576, 592], "kinetic_energy_percent": {"C": 52, "H": 29, "N": 19}}, {"branches": 2, "range_cm-1": [638, 644], "kinetic_energy_percent": {"C": 67, "N": 28}}, {"branches": 2, "range_cm-1": [671, 673], "kinetic_energy_percent": {"C": 90}}, {"branches": 2, "range_cm-1": [682, 690], "kinetic_energy_percent": {"C": 90}}, {"branches": 2, "range_cm-1": [753, 758], "kinetic_energy_percent": {"C": 65, "N": 19, "H": 16}}, {"branches": 2, "range_cm-1": [770, 772], "kinetic_energy_percent": {"C": 58, "H": 25, "N": 17}}, {"branches": 2, "range_cm-1": [785, 790], "kinetic_energy_percent": {"C": 74, "N": 17}}, {"branches": 2, "range_cm-1": [823, 843], "kinetic_energy_percent": {"H": 77, "C": 20}}, {"branches": 6, "range_cm-1": [875, 906], "kinetic_energy_percent": {"H": 72, "C": 28}}, {"branches": 8, "range_cm-1": [992, 1012], "kinetic_energy_percent": {"H": 71, "C": 29}}, {"branches": 4, "range_cm-1": [1023, 1038], "kinetic_energy_percent": {"C": 56, "N": 36}}, {"branches": 2, "range_cm-1": [1061, 1066], "kinetic_energy_percent": {"C": 88}}, {"branches": 4, "range_cm-1": [1097, 1102], "kinetic_energy_percent": {"H": 47, "C": 45}}, {"branches": 4, "range_cm-1": [1129, 1138], "kinetic_energy_percent": {"H": 60, "C": 32}}, {"branches": 4, "range_cm-1": [1241, 1262], "kinetic_energy_percent": {"H": 80, "C": 20}}, {"branches": 2, "range_cm-1": [1290, 1295], "kinetic_energy_percent": {"C": 66, "N": 17, "H": 17}}, {"branches": 2, "range_cm-1": [1304, 1310], "kinetic_energy_percent": {"C": 68, "N": 31}}, {"branches": 2, "range_cm-1": [1317, 1320], "kinetic_energy_percent": {"C": 75, "H": 25}}, {"branches": 4, "range_cm-1": [1355, 1371], "kinetic_energy_percent": {"H": 69, "C": 21}}, {"branches": 4, "range_cm-1": [1442, 1458], "kinetic_energy_percent": {"C": 51, "H": 42}}, {"branches": 2, "range_cm-1": [1517, 1521], "kinetic_energy_percent": {"H": 48, "C": 47}}, {"branches": 2, "range_cm-1": [1540, 1544], "kinetic_energy_percent": {"C": 56, "H": 39}}, {"branches": 2, "range_cm-1": [1560, 1563], "kinetic_energy_percent": {"C": 74, "N": 16}}, {"branches": 2, "range_cm-1": [1592, 1595], "kinetic_energy_percent": {"C": 83, "N": 11}}, {"branches": 4, "range_cm-1": [1636, 1643], "kinetic_energy_percent": {"C": 84, "H": 12}}, {"branches": 16, "range_cm-1": [3157, 3175], "kinetic_energy_percent": {"H": 92}}], "zero_point_energy_meV_per_atom": 193.3, "vibrational_free_energy_meV_per_atom": {"50 K": 193, "100 K": 192, "200 K": 186, "298 K": 175, "600 K": 124, "1000 K": 17}, "vibrational_entropy_J_per_K_mol_atoms": {"50 K": 1.3, "100 K": 3.8, "200 K": 8.2, "298 K": 11.7, "600 K": 20.9, "1000 K": 30.2}, "isochoric_heat_capacity_J_per_K_mol_atoms": {"50 K": 2.4, "100 K": 4.9, "200 K": 7.8, "298 K": 10.2, "600 K": 16.2, "1000 K": 20.0}, "isochoric_specific_heat_at_298_K_J_per_g_K": 0.835, "mean_on_site_force_constant_N_per_m": {"N": 621, "H": 230, "Mn": 97, "C": 800, "Cl": 58}, "rms_displacement_along_one_axis_at_298_K_Å": null, "rms_displacement_along_one_axis_at_0_K_Å": null, "rms_displacement_by_axis_at_298_K_Å": null}, "ground_state": {"method": "r²SCAN+rVV10", "program": "dft", "energy_above_hull_meV_per_atom": 186, "magnetic_order": "antiferromagnetic"}, "notes_on_the_results": {"notes": ["For the interpolation, each force constant, apart from the dipoles' part, which is summed by Ewald's method, is shared among its pair's periodic images, with weights that fall as the seventh power of their distance, and the shares are then adjusted to meet Born and Huang's conditions of rotational invariance and zero stress. That leaves the modes at the superlattice's own wavevectors as they were calculated.", "Calculated apart, the lowest mode is 21 cm⁻¹ at q = (0, 0, 1/6), where the interpolation gives 25.", "The mode of 9 cm⁻¹ at q = (0, 1/2, 0) is within the calculation's noise of zero, and so might be imaginary.", "The optical frequencies at Γ are without the shift of the longitudinal modes, which takes none above the highest.", "The zone's boundary is listed only where a wave doubles the cell. The softest mode there has 43% of its kinetic energy on C, 24% on Cl and 20% on Mn.", "A mode at Γ or on the zone's boundary is too soft, beside the calculation's noise, to be sure of its frequency or that it's real, so the displacements are unsettled and may be far off, and the sums at 50 to 200 K are less sure than the rest.", "The forces are those of its calculated antiferromagnetic order at 0 K.", "The dispersion's lines are in the reciprocal axes of the conventional cell, and run from Γ up to the wave that doubles the primitive cell. A point with * is interpolated, which is least sure for the lowest branches, and can make a real mode imaginary, or an imaginary one real. At ζ = 0 the longitudinal modes have their shift for that direction. On a superlattice under 10 Å across, a low mode with * can be off by half or more, as one was in our test of HfVGe. Only the lowest and the highest modes are listed, and … stands for the rest."]}, "run_times": {"this_property": ["r²SCAN+rVV10 single point, 187 runs (spin-polarised): from 22 s (92 atoms, 24 k-points) to 4.7 min (276 atoms, 8 k-points) on 16 vCPUs (AMD EPYC), summing to 3.6 h.", "PBEsol+U single point (92 atoms, 8 k-points, spin-polarised): 14 s on 16 vCPUs (AMD EPYC).", "PBEsol+U relaxation, 2 runs (92 atoms, spin-polarised): 33 s (54 k-points, 2 steps) and 48 s (8 k-points, 11 steps) on 16 vCPUs (AMD EPYC).", "PBEsol+U single point with band energies, 2 runs (92 atoms, 54 k-points, spin-polarised): 51 s (bands at 31 k-points) and 75 s (bands at 47 k-points) on 16 vCPUs (AMD EPYC).", "PBEsol+U DFPT permittivity and Born charges with their ground state (92 atoms, 16 k-points, further k-points of its own for the field's response, spin-polarised): 2.3 min on 16 vCPUs (AMD EPYC).", "phonopy, phonon spectrum and thermal properties from given force constants (46 atoms): 13 s on 4 vCPUs (AMD EPYC).", "phonopy, phonon spectrum and thermal properties from given force constants (46 atoms): 3.1 min on 1 vCPU (Intel Xeon).", "phonopy, phonon density of states from given force constants (46 atoms): 27 s on 1 vCPU (Intel Xeon).", "phonopy, phonon dispersion from given force constants (46 atoms): 5 s on 1 vCPU (Intel Xeon).", "Together these used 60 vCPU-hours."]}}